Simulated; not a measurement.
{"material": "amorphous SiO₂/largely crystalline HfO₂ with an oxide layer of 75% Al and 25% La", "family": "dipole layers between amorphous silica and largely crystalline hafnia", "design": {"dopant": "Al", "codopant": "La", "share": 25}, "added_cations_1e14_per_cm2": {"Al": 5.44, "La": 1.81}, "method": "Learned potentials made this structure. NEP89 quenched the two films, and PET-MAD relaxed them, and then, with every mass set to 25 u, melted the middle of the stack at 5000 K, held it at 3200 K for 4.5 ps, cooled it to 1400 K in 9 ps and then to 100 K, and relaxed it. r²SCAN at 500 eV (PAW, Γ point, dipole correction) then relaxed it for up to 12 steps, towards 0.12 eV/Å. Atoms tagged 0 stayed where the potentials put them, and those tagged 2 moved as one body. The undoped stacks' and crystalline oxides' values were calculated beforehand in the DFT code, with the same PAW files. A threshold shift is the vacuum step of a blank, which is the same stack with a layer of HfO₂, less this stack's.", "check_against_measurements": "This method missed its check: for six elements, differences between mean shifts were 0.32 V off, where 0.25 was allowed and predicting no change gives 0.44. That supports a large change's direction, and not its size. The other quantities are unchecked. Measured with Al alone, in other stacks: +40 mV for each 10¹⁴/cm² (Suarez-Segovia et al., IEEE Electron Device Letters), and +0.12 V for 0.56 nm of its oxide (Zheng et al., IEEE Transactions on Electron Devices, 2022).", "limits": "There is no silicon channel, gate metal or fixed charge, and the layer was put at the interface by hand. The potentials have no explicit long-range electrostatics. PET-MAD's energies favour large dipoles more than r²SCAN's do, so it probably exaggerates differences between layers. The slab's free faces can set its gap. The melt's height is fixed by an assumed volume for each oxide, which the added thickness mostly repeats.", "note": "This is one small glass. Its step scatters from glass to glass by 0.6 to 1.2 V, depending on the layer, so only the mean of many is a prediction. A state's shares are as the DFT code divides it among the atoms, and another division would give other shares.", "zero_of_the_shifts": "The blank only adds HfO₂ to HfO₂, which should shift nothing, yet its vacuum step lies 0.26 ± 0.05 V from that of the stack with no layer, for an unknown cause. So the zero of these shifts is unsure by about that much, and those from the blank were mostly more negative than the measured ones. This layer's mean shift is negative from the blank and positive from the stack with no layer, so the calculation doesn't show which way it moves a threshold.", "threshold_shift_of_all_cells_V": {"mean": -0.22, "standard_error": 0.081, "cells": 126, "mean_from_the_stack_with_no_layer": 0.052}, "r2SCAN": {"vacuum_step_hafnia_less_silica_eV": -1.131, "slab_gap_eV": 4.124, "highest_filled_state_shares": {"O": 0.96, "Si": 0.0, "Hf": 0.04, "Al": 0.0, "La": 0.0}, "lowest_empty_state_shares": {"O": 0.06, "Si": 0.0, "Hf": 0.01, "Al": 0.0, "La": 0.93}, "threshold_shift_V": 0.105, "largest_force_left_eV_per_angstrom": 0.078, "dopants": {"Al": {"effective_coordination_number": 4.05, "oxygen_bond_angstrom": 1.773, "share_of_its_oxygens_on_Si": 0.29, "share_of_its_oxygens_on_Hf": 0.71}, "La": {"effective_coordination_number": 5.35, "oxygen_bond_angstrom": 2.47, "share_of_its_oxygens_on_Si": 0.82, "share_of_its_oxygens_on_Hf": 0.27}}, "Si_O_Si_bridges": 41, "oxygens_on_one_Si": 14, "O_O_bonds": 0}, "structure_from_the_learned_potentials": {"cell_angstrom": [10.5, 10.5, 29.0], "elements": "O Si O Si O O O O O O Si O Si O O O O Si O Si O O O Si O O Si O O O O Si Si Si O O Si O Si O O O O O O O Si Si Si O Si O Si Si O Si O O O O Si O Si Si O O O O O O Si O O Hf O O O O O O O Hf O O Hf O O Hf Hf Hf Hf O O O O O Hf O O O O O Hf O Hf Hf Hf O Hf O Hf Hf O O O Hf O Hf Hf O O O O Hf O O O O O O Hf O O Hf O O Hf O O Hf Hf O O O O O O Al O Al O O O Al Al O O La O Al La O Al O", "tags": "10001100010110110101101110011001111100011100111000100111100001000000010011211212221112221112221121211221212112211211211221221222211222112112221111111111111111111111", "positions_angstrom": [[1.188, 3.197, 10.381], [8.499, 0.38, 6.572], [6.005, 5.307, 8.164], [9.253, 5.872, 7.107], [9.17, 2.75, 10.991], [4.759, 4.458, 10.215], [2.183, 1.842, 8.353], [8.112, 10.235, 8.015], [0.698, 2.908, 6.432], [6.072, 9.151, 9.618], [9.8, 2.844, 7.28], [8.077, 6.509, 10.63], [0.989, 1.907, 9.437], [5.594, 0.103, 7.546], [10.437, 7.876, 10.432], [9.35, 10.49, 12.216], [1.512, 9.627, 8.022], [5.612, 8.564, 11.046], [10.091, 1.973, 8.616], [9.508, 6.646, 9.922], [1.483, 6.93, 12.324], [7.318, 10.379, 5.56], [7.049, 1.047, 9.825], [1.368, 8.09, 11.221], [6.957, 8.271, 11.971], [7.854, 5.862, 6.275], [1.434, 7.113, 6.258], [0.958, 1.29, 13.123], [2.512, 8.286, 10.04], [1.994, 0.681, 5.992], [9.397, 4.352, 7.646], [8.679, 10.464, 16.88], [0.378, 0.276, 11.898], [10.388, 3.837, 11.124], [7.872, 1.127, 17.712], [4.76, 9.613, 11.954], [5.011, 2.874, 6.357], [5.503, 6.865, 6.057], [4.252, 7.87, 6.065], [4.895, 7.122, 10.813], [6.037, 0.511, 13.903], [0.846, 0.656, 10.417], [9.069, 6.907, 8.371], [4.816, 9.271, 5.349], [7.141, 3.605, 9.749], [1.325, 9.46, 12.149], [4.895, 5.591, 11.402], [2.5, 8.381, 8.413], [2.096, 2.129, 6.748], [8.59, 2.023, 6.55], [4.917, 9.865, 13.58], [5.71, 4.23, 5.776], [5.738, 3.947, 9.041], [7.531, 6.719, 12.114], [6.324, 5.63, 12.298], [7.593, 2.355, 10.663], [10.212, 5.255, 10.363], [1.685, 7.072, 7.877], [0.053, 6.23, 6.139], [9.991, 10.393, 6.266], [1.025, 9.971, 6.491], [3.683, 5.219, 12.347], [6.66, 10.376, 8.728], [6.28, 5.552, 6.563], [3.852, 8.416, 7.532], [5.303, 1.534, 5.475], [3.381, 3.003, 6.323], [5.571, 2.79, 7.902], [1.128, 8.597, 5.663], [0.243, 4.03, 12.704], [5.718, 0.02, 5.923], [2.946, 6.941, 5.572], [0.906, 10.394, 20.047], [7.667, 7.403, 17.413], [6.194, 9.116, 21.831], [5.644, 8.538, 14.162], [8.042, 10.265, 20.02], [6.192, 3.87, 21.832], [5.957, 2.78, 19.105], [7.945, 3.543, 23.643], [7.944, 8.795, 23.644], [4.442, 4.984, 22.126], [2.093, 5.312, 17.606], [10.302, 3.779, 15.273], [9.864, 9.134, 19.558], [9.693, 9.118, 21.828], [0.951, 1.101, 23.591], [7.943, 10.232, 22.118], [8.921, 2.784, 16.368], [2.551, 0.833, 19.446], [4.289, 9.339, 17.82], [9.696, 1.143, 21.637], [4.445, 1.101, 23.59], [2.69, 3.871, 21.833], [2.895, 2.488, 18.295], [9.863, 9.811, 17.742], [4.444, 10.231, 22.119], [4.434, 0.076, 19.931], [0.941, 3.541, 23.651], [5.165, 0.776, 17.616], [8.102, 4.805, 19.949], [6.193, 6.394, 21.641], [2.693, 7.647, 23.223], [8.458, 7.626, 19.419], [2.692, 2.394, 23.218], [6.127, 4.469, 15.596], [9.694, 2.397, 23.219], [2.521, 10.216, 17.858], [1.563, 10.465, 14.652], [0.939, 8.794, 23.645], [0.943, 4.982, 22.126], [9.725, 5.963, 19.355], [6.366, 6.014, 18.398], [2.696, 1.148, 21.631], [10.425, 3.066, 17.736], [1.586, 3.524, 16.86], [4.439, 3.541, 23.647], [5.55, 7.124, 19.786], [2.438, 6.234, 19.349], [9.696, 3.866, 21.832], [7.936, 1.104, 23.588], [0.926, 5.041, 20.024], [0.949, 6.354, 23.595], [0.942, 10.234, 22.118], [6.736, 6.54, 15.821], [2.698, 6.397, 21.638], [2.692, 9.122, 21.836], [9.693, 6.393, 21.641], [7.945, 6.353, 23.596], [9.282, 6.276, 17.41], [6.451, 0.754, 19.315], [6.191, 1.144, 21.632], [4.444, 8.791, 23.644], [6.194, 7.645, 23.223], [2.176, 4.168, 14.607], [6.18, 8.722, 18.559], [9.694, 7.65, 23.22], [4.323, 5.464, 19.977], [3.761, 7.881, 19.231], [6.191, 2.396, 23.216], [7.945, 4.983, 22.123], [4.443, 6.351, 23.6], [0.675, 7.543, 19.379], [5.036, 3.346, 14.096], [7.844, 9.168, 16.32], [0.28, 8.985, 14.686], [4.19, 8.121, 16.378], [3.747, 4.535, 13.912], [7.532, 4.009, 17.172], [4.65, 2.467, 17.855], [4.793, 3.773, 16.79], [6.85, 2.346, 12.057], [3.457, 10.15, 14.234], [6.327, 2.235, 13.654], [6.885, 4.305, 18.786], [7.424, 3.011, 14.852], [1.539, 1.807, 15.514], [0.353, 6.214, 14.026], [8.656, 6.839, 13.276], [0.904, 2.963, 14.06], [8.324, 9.386, 13.86], [9.186, 0.833, 15.594], [5.184, 7.294, 15.259], [4.571, 5.733, 14.876]]}, "structure_after_r2SCAN": {"cell_angstrom": [10.5, 10.5, 29.0], "elements": "O Si O Si O O O O O O Si O Si O O O O Si O Si O O O Si O O Si O O O O Si Si Si O O Si O Si O O O O O O O Si Si Si O Si O Si Si O Si O O O O Si O Si Si O O O O O O Si O O Hf O O O O O O O Hf O O Hf O O Hf Hf Hf Hf O O O O O Hf O O O O O Hf O Hf Hf Hf O Hf O Hf Hf O O O Hf O Hf Hf O O O O Hf O O O O O O Hf O O Hf O O Hf O O Hf Hf O O O O O O Al O Al O O O Al Al O O La O Al La O Al O", "tags": "10001100010110110101101110011001111100011100111000100111100001000000010011211212221112221112221121211221212112211211211221221222211222112112221111111111111111111111", "positions_angstrom": [[1.146, 3.059, 10.491], [8.499, 0.38, 6.572], [6.005, 5.307, 8.164], [9.253, 5.872, 7.107], [9.109, 2.653, 10.969], [4.674, 4.372, 10.161], [2.183, 1.842, 8.353], [8.112, 10.235, 8.015], [0.698, 2.908, 6.432], [6.069, 9.111, 9.58], [9.8, 2.844, 7.28], [8.09, 6.342, 10.648], [0.978, 1.847, 9.438], [5.594, 0.103, 7.546], [10.407, 7.78, 10.468], [9.148, 10.302, 12.087], [1.512, 9.627, 8.022], [5.548, 8.433, 10.949], [10.091, 1.973, 8.616], [9.497, 6.554, 9.915], [1.52, 6.944, 12.353], [7.318, 10.379, 5.56], [6.988, 1.038, 9.816], [1.336, 8.062, 11.223], [6.869, 8.12, 11.896], [7.854, 5.862, 6.275], [1.434, 7.113, 6.258], [0.66, 1.22, 13.006], [2.47, 8.298, 10.046], [1.994, 0.681, 5.992], [9.397, 4.352, 7.646], [8.179, 9.989, 16.921], [0.144, 0.206, 11.774], [10.308, 3.762, 11.114], [7.378, 0.625, 17.765], [4.635, 9.42, 11.859], [5.011, 2.874, 6.357], [5.503, 6.865, 6.057], [4.252, 7.87, 6.065], [4.824, 6.996, 10.698], [5.883, 0.21, 13.816], [0.728, 0.535, 10.322], [9.069, 6.907, 8.371], [4.816, 9.271, 5.349], [7.1, 3.6, 9.81], [1.186, 9.455, 12.138], [4.79, 5.489, 11.36], [2.5, 8.381, 8.413], [2.096, 2.129, 6.748], [8.59, 2.023, 6.55], [4.756, 9.563, 13.498], [5.71, 4.23, 5.776], [5.738, 3.947, 9.041], [7.441, 6.575, 12.087], [6.216, 5.512, 12.244], [7.521, 2.312, 10.69], [10.235, 5.148, 10.263], [1.685, 7.072, 7.877], [0.053, 6.23, 6.139], [9.991, 10.393, 6.266], [1.025, 9.971, 6.491], [3.576, 5.095, 12.295], [6.66, 10.376, 8.728], [6.28, 5.552, 6.563], [3.852, 8.416, 7.532], [5.303, 1.534, 5.475], [3.381, 3.003, 6.323], [5.571, 2.79, 7.902], [1.128, 8.597, 5.663], [-0.001, 4.002, 12.708], [5.718, 0.02, 5.923], [2.946, 6.941, 5.572], [0.42, 9.881, 20.102], [7.246, 6.989, 17.471], [5.691, 8.603, 21.892], [5.386, 8.179, 14.055], [7.545, 9.761, 20.087], [5.688, 3.356, 21.893], [5.49, 2.281, 19.12], [7.441, 3.03, 23.704], [7.441, 8.281, 23.705], [3.939, 4.47, 22.186], [1.65, 4.804, 17.665], [10.006, 3.295, 15.324], [9.369, 8.636, 19.638], [9.189, 8.604, 21.888], [0.447, 0.588, 23.651], [7.439, 9.719, 22.178], [8.549, 2.345, 16.384], [2.074, 0.323, 19.488], [3.822, 8.828, 17.819], [9.193, 0.629, 21.697], [3.941, 0.588, 23.651], [2.187, 3.357, 21.894], [2.46, 1.965, 18.308], [9.294, 9.231, 17.801], [3.941, 9.718, 22.179], [3.942, -0.441, 19.987], [0.438, 3.028, 23.712], [4.687, 0.259, 17.655], [7.599, 4.298, 20.015], [5.69, 5.88, 21.702], [2.189, 7.134, 23.283], [7.946, 7.121, 19.516], [2.189, 1.881, 23.278], [5.742, 4.055, 15.657], [9.19, 1.883, 23.279], [2.057, 9.686, 17.938], [1.39, 10.224, 14.37], [0.435, 8.281, 23.706], [0.44, 4.468, 22.186], [9.229, 5.471, 19.441], [5.904, 5.516, 18.406], [2.192, 0.634, 21.691], [10.05, 2.486, 17.761], [1.185, 3.015, 16.886], [3.936, 3.028, 23.707], [5.085, 6.593, 19.808], [1.948, 5.723, 19.407], [9.193, 3.353, 21.892], [7.433, 0.591, 23.649], [0.432, 4.524, 20.083], [0.446, 5.84, 23.655], [0.438, 9.72, 22.178], [6.383, 6.119, 15.861], [2.194, 5.884, 21.699], [2.188, 8.608, 21.896], [9.189, 5.88, 21.702], [7.442, 5.84, 23.657], [8.824, 5.808, 17.508], [5.962, 0.237, 19.364], [5.688, 0.63, 21.693], [3.941, 8.277, 23.705], [5.691, 7.132, 23.283], [1.907, 3.934, 14.473], [5.71, 8.235, 18.591], [9.19, 7.136, 23.281], [3.841, 4.959, 20.042], [3.301, 7.323, 19.172], [5.688, 1.882, 23.276], [7.442, 4.47, 22.184], [3.94, 5.837, 23.661], [0.181, 7.034, 19.471], [4.752, 3.028, 13.996], [7.385, 8.716, 16.265], [0.11, 8.732, 14.562], [3.845, 7.78, 16.241], [3.493, 4.256, 13.795], [7.138, 3.521, 17.236], [4.207, 1.959, 17.852], [4.383, 3.245, 16.761], [6.781, 2.232, 12.08], [3.3, 9.904, 14.115], [6.089, 1.959, 13.595], [6.422, 3.806, 18.815], [7.105, 2.675, 14.872], [1.347, 1.455, 15.404], [0.3, 6.182, 13.998], [8.525, 6.727, 13.282], [0.618, 2.79, 13.999], [8.153, 9.204, 13.831], [8.768, 0.387, 15.678], [4.918, 6.947, 15.187], [4.266, 5.373, 14.881]]}, "run_times": ["melt and quench of 2 cells with the learned potential PET-MAD, 64 runs (164 atoms): 3,128 to 5,920 s each on 4 vCPUs (AMD EPYC).", "r²SCAN relaxation, 128 runs (164 atoms): 128 to 1,549 s each on 16 vCPUs (AMD EPYC, Intel Xeon).", "HSE06 single point, 4 runs (164 atoms): 584 to 747 s each on 16 vCPUs (Intel Xeon)."]}